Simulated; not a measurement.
{"formula": "C4H4CoN2O10V4", "space_group": "P2_1/m", "property": "Bader charges", "method": {"name": "r²SCAN+rVV10, with Bader's analysis of the density", "program": "our DFT code", "known_error": "In our tests on over 100 crystals, our DFT code's and VASP's mean charges of an element differed by 0.01 e in the median, and by about 0.3 e at most, in perchlorates, where our DFT code's match a calculation with all the electrons."}, "notes": ["Sites are numbered by element in the order of the structure's list, and are given only where an element's atoms differ by 0.05 e or more.", "A Bader charge is not an oxidation state: in a salt it's usually smaller, and in an alloy it also counts how the atoms share the space.", "Our own script averages the atoms' charges, and gives any maximum of the density on a bond between two like atoms of a non-metal or metalloid to those atoms.", "The remaining notes are on the crystal's structure and ground state.", "Without a U, the gap in r²SCAN+rVV10 of a compound with moments on an open d shell can be several times too narrow.", "r²SCAN+rVV10 can choose the wrong magnetic order, or give one to a crystal that really has none."], "values": {"mean_charges_e": {"Co": 1.49, "V": 2.22, "C": 0.58, "O": -1.05, "N": -1.31, "H": 0.12}, "charges_of_unlike_sites_e": {"O1": -1.02, "O2": -1.02, "O3": -0.95, "O4": -1.17, "O5": -0.95, "O6": -1.17}, "mean_basin_volumes_Å3": {"Co": 8.4, "V": 7.6, "C": 9.7, "O": 15.4, "N": 12.6, "H": 5.2}}, "structure": {"cell": {"a": 6.884, "b": 11.467, "c": 7.826, "beta": 115.97}, "sites": [["Co", "2e", 0.1863, 0.25, 0.4989], ["V", "4f", 0.0754, 0.6048, 0.9233], ["V", "4f", 0.348, 0.1047, 0.9216], ["C", "4f", 0.2152, 0.65, 0.5037], ["C", "4f", 0.4207, 0.6508, 0.5137], ["O", "2e", 0.3718, 0.25, 0.0102], ["O", "2e", 0.86, 0.25, 0.9867], ["O", "4f", 0.0859, 0.1229, 0.3021], ["O", "4f", 0.094, 0.0691, 0.9478], ["O", "4f", 0.286, 0.1233, 0.696], ["O", "4f", 0.3547, 0.5695, 0.9463], ["N", "2e", 0.4783, 0.25, 0.4836], ["N", "2e", 0.8871, 0.25, 0.5027], ["H", "4f", 0.1326, 0.5692, 0.5008], ["H", "4f", 0.49, 0.0724, 0.4787]], "relaxed_in": "r²SCAN+rVV10", "starting_structure": "a measured one from the Crystallography Open Database"}, "ground_state": {"method": "r²SCAN+rVV10", "program": "our DFT code", "energy_above_hull_meV_per_atom": 126, "magnetic_order": "ferromagnetic", "kind_of_order_is_decided_in_this_method": false}, "notes_on_the_results": {"notes": ["The remaining notes are on the crystal's structure and ground state.", "The crystal's relaxation began in space group Cmcm with 50 atoms in the primitive cell, and didn't keep that symmetry."]}, "run_times": {"this_property": ["Our DFT code, r²SCAN+rVV10 single point with Bader charges (100 atoms, 40 k-points, spin-polarised): 11 min on 16 vCPUs (Intel Xeon)."]}}